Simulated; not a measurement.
{"formula": "La2Ti3O9", "space_group": "I23", "property": "effective masses", "method": {"name": "r²SCAN without spin–orbit coupling or phonons, as the bare bands' conductivity masses, averaged over each edge's carriers at 300 K", "program": "The DFT code and BoltzTraP2 26.3.1", "known_error": "In our tests against HSE06 with spin–orbit coupling, r²SCAN's mean masses were 8% off for the electrons of 12 semiconductors and 13% off for the holes of nine, which were mostly too light."}, "notes": ["The distance to the next band is the least at one k-point, among the states within 0.1 eV of the edge.", "Spin–orbit coupling splits a degenerate valence top, and in our tests on nine cubic crystals made the holes' density-of-states mass 1.8 times lighter.", "The remaining notes are on the crystal's structure and ground state.", "The gap in r²SCAN is typically 20 to 30% too narrow, by our tests."], "caution": "The crystal's structure or ground state is in some doubt; see the notes after the results.", "structure": {"cell": {"a": 9.071}, "sites": [["La", "8c", 0.1962, 0.1962, 0.1962], ["Ti", "12e", 0.3437, 0.5, 0], ["O", "12d", 0.3579, 0, 0], ["O", "24f", 0.0288, 0.3234, 0.7129]], "relaxed_in": "r²SCAN", "starting_structure": "a calculated one from the Materials Project"}, "values": {"electron_mass_mₑ": 0.82, "electron_density_of_states_mass_mₑ": 0.8, "effective_density_of_conduction_states_at_300_K_per_cm3": 1.8e+19, "conduction_bottom_at": "Γ", "distance_to_the_next_conduction_band_eV": 1.01, "hole_mass_mₑ": 2.3, "hole_density_of_states_mass_mₑ": 4.4, "effective_density_of_valence_states_at_300_K_per_cm3": 2.3e+20, "valence_top_at": "Γ", "distance_to_the_next_valence_band_eV": 0.0}, "ground_state": {"method": "r²SCAN", "program": "dft", "energy_above_hull_meV_per_atom": 103, "magnetic_order": "none"}, "notes_on_the_results": {"notes": ["Three bands meet at the valence top, to within 5 meV.", "The remaining notes are on the crystal's structure and ground state.", "Another structure of this formula, one from the Materials Project in space group C2, lies 72 meV per atom below the crystal."]}, "run_times": {"this_property": ["r²SCAN single point with band energies (28 atoms, 3×3×3 k-mesh, bands at 18 k-points): 33 s on 4 vCPUs (AMD EPYC).", "r²SCAN single point with band energies, 4 runs (28 atoms, 3×3×3 k-mesh): from 30 s (bands at 98 k-points) to 96 s (bands at 320 k-points) on 16 vCPUs (AMD EPYC), summing to 4.3 min.", "BoltzTraP2, band interpolation and Boltzmann transport (28 atoms, 8 bands, 181 irreducible k-points): 6 s on 4 vCPUs (AMD EPYC).", "Together these used 71 vCPU-minutes."]}}